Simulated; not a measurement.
{"formula": "Sc3Hf3FeAs2", "space_group": "P-62m", "property": "relaxed structure and formation energy", "method": {"name": "r²SCAN", "program": "dft", "known_error": "On magnetic metals in our tests, it missed measured formation enthalpies by 0.08 eV per atom and volumes by 2% on average. Its competing phases and elements may have used any of our builds. Put on one zero, their energies agreed within 0.13 meV per atom in nine of ten, but about one magnetic run in fifty ended in another state."}, "notes": ["A learned potential took the relaxation's first steps, and DFT finished it. No distortion of lower symmetry was looked for, except any that an order of spins or orbitals brings, so the crystal may be unstable against one.", "The values with spin–orbit coupling rest on a further run, with no atom moved and the spins started along c. All the others leave it out.", "The hull is built from a list of measured and predicted phases of these elements, in the same method. Most of those were relaxed by a learned potential and then loosely by DFT, which in a few left the potential's cell as it was.", "In our tests the cohesive energies of 22 transition metals missed by 0.4 eV per atom on average, and a compound carries its elements' errors in proportion.", "The states at the Fermi level are averaged over about 0.1 eV.", "Our list of phases has no other structure of this formula, so none was compared.", "r²SCAN puts the magnetic metals Cr, Fe and Co too low in energy beside many of their compounds, so one that has been made can seem unstable, most of all where that element is among its competing phases. In our tests, the formation energies of CoSb, Co₂P, Zr₂Co, HfCo₂, FeGe, FeSi and Cr₃Si lay about 0.1 to 0.2 eV per atom above measured ones, but those of Pt's alloys with Cr or Fe (CrPt₃, FePt, FePt₃ and Fe₃Pt) lay about as far below.", "r²SCAN can give a metal moments that are too large, or that the real one lacks, and can choose the wrong order."], "values": {"formation_energy_eV_per_atom": -0.699, "energy_above_hull_meV_per_atom": 79, "cohesive_energy_eV_per_atom": 5.32, "band_gap_eV": 0.0, "states_at_fermi_level_per_eV_per_atom": 0.59, "unenhanced_sommerfeld_coefficient_mJ_per_K2_per_mol_of_atoms": 1.39, "density_g_per_cm3": 8.21, "volume_Å3_per_atom": 19.68, "magnetic_order": "ferromagnetic", "kind_of_order_is_decided_in_this_method": true, "net_moment_μB_per_formula_unit": 3.24, "formation_energy_with_spin_orbit_eV_per_atom": -0.702, "band_gap_with_spin_orbit_eV": 0.0, "states_at_fermi_level_with_spin_orbit_per_eV_per_atom": 0.6, "dimensions_of_bonding": 3, "is_polar": false, "nearest_neighbours_Å": {"Hf–Fe": 2.59, "Hf–As": 2.85, "Sc–As": 2.92}, "neighbours": {"Sc": "4 As at 2.92 Å, 1 Fe at 2.99 Å and 6 Hf (2 at 3.21 and 4 at 3.22 Å)", "Hf": "2 Fe at 2.59 Å (95° apart), 2 As at 2.85 Å, 2 Hf at 3.04 Å and 6 Sc (2 at 3.21 and 4 at 3.22 Å)", "Fe": "6 Hf at 2.59 Å and 3 Sc at 2.99 Å", "As": "3 Hf at 2.85 Å and 6 Sc at 2.92 Å"}, "shortest_distances_of_other_pairs_Å": {"Sc–Sc": 3.8, "Fe–Fe": 3.8}, "lowest_mixture_of_other_formulas": [{"formula": "Sc3As2", "space_group": "Pnma", "share_of_atoms": 0.556, "formation_energy_eV_per_atom": -1.324, "structure_is_from": "the Materials Project"}, {"formula": "Hf", "share_of_atoms": 0.278}, {"formula": "HfFe2", "space_group": "Fd-3m", "share_of_atoms": 0.167, "formation_energy_eV_per_atom": -0.256, "structure_is_from": "the Materials Project"}], "energy_above_that_mixture_meV_per_atom": 79}, "structure": {"cell": {"a": 7.332, "c": 3.805}, "sites": [["Sc", "3f", 0.4078, 0, 0], ["Hf", "3g", 0.7607, 0, 0.5], ["Fe", "1a", 0, 0, 0], ["As", "2d", "1/3", "2/3", 0.5]], "relaxed_in": "r²SCAN", "before_relaxation": {"source": "a calculated one from the Open Quantum Materials Database", "space_group": "P-62m", "cell": {"a": 7.439, "c": 3.632}, "sites": [["Sc", "3f", 0.4058, 0, 0], ["Hf", "3g", 0.7571, 0, 0.5], ["Fe", "1a", 0, 0, 0], ["As", "2d", "1/3", "2/3", 0.5]]}}, "notes_on_the_results": {"notes": ["Through its 4 As, Sc shares edges with 6 Sc, and corners with 8 Sc (Sc–As–Sc 135°). That count leaves out Hf and Fe.", "The formation energy is relative to hcp Sc (ferromagnetic in r²SCAN, unlike the real metal; the moments lower that metal by about 40 meV per Sc atom), hcp Hf, ferromagnetic bcc Fe and black As (not its usual form)."]}, "run_times": {"relaxation_and_ground_state": ["The learned potential PET-OMat, first guess at the structure, which DFT may not use (9 atoms): 13 s on 4 vCPUs (AMD EPYC).", "r²SCAN single point, 10 runs: from 20 s (9 atoms, 270 k-points, light settings) to 3.7 min (18 atoms, 135 k-points, spin-polarised, light settings) on 4 vCPUs (Intel Xeon), summing to 13 min.", "r²SCAN single point, 8 runs (spin-polarised): from 21 s (18 atoms, 5×5×5 k-mesh, light settings) to 3.6 min (36 atoms, 120 k-points, light settings) on 16 vCPUs, summing to 12 min.", "r²SCAN relaxation, 2 runs (spin-polarised): 47 s (9 atoms, 250 k-points, 5 steps) and 70 s (18 atoms, 240 k-points, 4 steps) on 16 vCPUs.", "r²SCAN single point with band energies (9 atoms, 624 k-points, bands at 128 k-points, spin-polarised): 40 s on 16 vCPUs (Intel Xeon).", "r²SCAN single point with density of states (9 atoms, 128 k-points, 1,024-point k-mesh for the density of states, spin-polarised): 14 s on 16 vCPUs (AMD EPYC).", "r²SCAN+SOC single point with density of states (9 atoms, 128 k-points, 1,024-point k-mesh for the density of states): 48 s on 16 vCPUs (Intel Xeon).", "Together these used 5.0 vCPU-hours."]}}